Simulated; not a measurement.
{"step": "(CH3)2NNH2* → N(CH3)2* + NH2*", "covered_by": "C6H6*, 3 in the cell, or 1.7 a nm²", "abbreviations": {"C6H6": "benzene, C6H6"}, "face": "Mo(110)", "about": "Part of a network of reactions for the thermal atomic layer deposition of Mo on itself. The slab was cut from the crystal at rev-vdW-DF2's lattice (a = 3.149 Å), and is 6.7 Å thick, with its lowest 50% of atoms held. In rev-vdW-DF2's tests of this slab with Cl, CO and an adatom, a finer k-mesh than the energies' moved an energy of adsorption by up to 0.03 eV (1.5%), a wider cell (where the site was the same) by 0.02 eV (0.8%), and more held layers by 0.02 eV (0.9%), where the percentages are of those energies' mean size. ", "method": "Plane-wave PAW DFT in our DFT code. rev-vdW-DF2 made the structures and vibrations, from starts that learned potentials proposed, and r²SCAN+rVV10, optB88-vdW and RPBE are single points on those structures. optB88-vdW is close kin to rev-vdW-DF2, so their agreement shows little. RPBE has no dispersion, so it binds large fragments too weakly, to the slab and to each other. A star marks what is adsorbed. Energies are electronic, with no zero-point energy unless they say so. PET-MAD ran with D3 dispersion. The slab is Mo100, with its lowest 50 atoms held, in a cell of 1.75 nm² by 25 Å, with a dipole correction. Its k-mesh is 2×2 shifted for structures and 3×3 for energies, which are extrapolated from a Gaussian smearing of 0.2 eV. Each energy had a search for lower electronic states. rev-vdW-DF2's also tested for a magnet, and the other methods have spin only where it found one. In a bond or a structure the slab's atoms are marked (s) and the layer's (l), and z is from the slab's highest atom under the layer alone. Atoms count as bonded within 1.22 times the sum of their covalent radii plus 0.1 Å, and hollows of different stacking aren't told apart. Wavenumbers are with the slab held still, so by the reduced mass the stretch of a bond to one of its atoms is too low, by up to about half where that atom is much the lighter. The layer is held still too, so the stretch of a heavy atom's bond to one of its light atoms can be several times too low. The layer's copies are spectators, and whatever the equation names is added to them. Every structure has that same count, which stay whole on the slab but are arranged anew, and its energy is taken against the layer alone, as its own search arranged it, which needn't be the lowest way. What is added can squeeze the spectators into the rest of a small cell, which can cost more than on a wide face at this coverage. Only a metal atom that is added, bare or in a complex, may bond to spectators, and not if one of its ligands is their like. Any other bond to one counts as another species, and so as another step. Whether such a layer would form, or last at a process's temperature, isn't tested here. Each reactant and product is at its lowest found, in a cell of its own with the whole layer.", "the_layer_alone_in_rev-vdW-DF2": {"copies_by_their_bonds": {"C to 1 Mo (×3); C to 2 Mo (×2); C to 3 Mo": 3}}, "search": "The learned potential PET-MAD began 18 scans and 40 guesses with the bonds half made, tried tops in 112 further arrangements of the spectators, and refined the lowest. DFT tried 3 of its lowest paths, and a lower one may exist. Moves between sites, of the spectators too, are taken to be faster than the step.", "known_errors": ["Against 15 barriers of small molecules on Ru, Rh, Ir and NiAl, derived from measurements (three are those of functionals that match molecular beams, one of them RPBE), the mean absolute error was 0.41 eV (46% of the mean size) in rev-vdW-DF2, 0.50 (55%) in r²SCAN+rVV10, 0.35 (39%) in optB88-vdW and 0.16 (18%) in RPBE. On average rev-vdW-DF2 put the 7 from the gas 0.56 eV (77%) too low, the 5 splittings on the surface 0.29 eV (31%) too low and the 3 recombinations 0.28 eV (22%) too high. In rev-vdW-DF2, 29 differences between them of over 0.2 eV (0.87 on average) were 58% off, and 86% had the right sign. So rev-vdW-DF2 missed our pass mark (0.2 eV and 25%, with differences under 50% off and 85% right in sign). RPBE met it. Trends between faces are barely tested. No measured case had a halogen, a precursor or a large ligand, or was on Mo or a silicide.", "That check is of clean faces. Among spectators only two values were checked, water's binding among O on Ru and CO's barrier to burning among O on Rh (with 0.44 of a layer, against the measured 0.5), and the mean absolute error was 0.18 eV (20% of the mean size) in rev-vdW-DF2, 0.33 (37%) in r²SCAN+rVV10, 0.18 (21%) in optB88-vdW and 0.27 (30%) in RPBE. These are too few for a pass.", "A lower arrangement may exist. A fragment that is no step's reactant has seldom had such a start.", "Of 161 random states and tops on covered faces, a search twice as long from another seed found one lower by over 0.1 eV for 29 (18%), by 1.12 eV at most, and only a higher one for 25. It found one for 1 of the 2 that had none.", "In 14 random cases with no spin in the narrower cells, VASP's r²SCAN+rVV10 gave the saddles' heights over their two ends within 0.008 eV of this program's on average (1.0% of their mean size), and 0.04 eV at worst."], "outcome": "The top is a saddle that was converged on DFT's forces, with a negative curvature along its mode. DFT relaxations from its two sides gave the structures before and after it. Those could stop at 0.05 eV/Å, so either may be a shelf and no true minimum.", "top_above_the_reactants_eV": {"covered": {"rev-vdW-DF2": 0.23, "r²SCAN+rVV10": 0.32, "optB88-vdW": 0.2, "RPBE": 0.23, "range": "0.12 eV, 49% of their mean size (0.12 eV without RPBE)"}, "clean": {"rev-vdW-DF2": 0.34, "r²SCAN+rVV10": 0.45, "optB88-vdW": 0.29, "RPBE": 0.32}}, "top_above_the_free_molecule_eV": {"covered": {"rev-vdW-DF2": -1.13, "r²SCAN+rVV10": -1.18, "optB88-vdW": -1.23, "RPBE": 0.23, "range": "1.46 eV, 155% of their mean size (0.10 eV without RPBE)", "signs": "differ, but only by RPBE's"}, "clean": {"rev-vdW-DF2": -1.44, "r²SCAN+rVV10": -1.52, "optB88-vdW": -1.51, "RPBE": -0.29}}, "rise_of_the_top_from_the_clean_face_eV": {"rev-vdW-DF2": 0.31, "r²SCAN+rVV10": 0.34, "optB88-vdW": 0.28, "RPBE": 0.52, "range": "0.24 eV, 66% of their mean size (0.06 eV without RPBE)", "signs": "agree"}, "rates": {"about": "By transition-state theory, at kT/h over the highest in free energy of the top and the two sides, with no tunnelling, diffusion or count of equivalent paths. Where two fragments meet, a constant is per site, and is to be multiplied by both coverages. The adsorbate's atoms vibrate harmonically on a rigid slab, with imaginary modes and those under 50 cm⁻¹ raised to that, which understates the entropy of what is loosely bound. They leave out the layer's own vibrations and the entropy of its arrangements. The products apart have no energy here, so no rise to them is counted.", "°C": [200, 300, 400], "forward": {"rev-vdW-DF2_zero_point_change_to_the_top_eV": -0.09, "rev-vdW-DF2_prefactor_over_the_top_at_300_°C_per_s": "1.3e+13", "log10_rate_constant_per_s": {"rev-vdW-DF2": [11.5, 11.9, 12.1], "r²SCAN+rVV10": [10.6, 11.1, 11.5], "optB88-vdW": [11.9, 12.2, 12.4], "RPBE": [11.5, 11.9, 12.1], "range": [1.3, 1.1, 0.9], "range_without_RPBE": [1.3, 1.1, 0.9]}}, "from_the_gas": {"about": "Of an ideal gas that is trapped at every collision, and then either leaves or takes this step, on 15 sites a nm². It assumes a free way to where the path begins, which may be a ready hole in the layer, so the real chance may be orders of magnitude lower.", "collisions_per_site_and_s_at_10_Pa": [10000.0, 9500.0, 8700.0], "log10_chance_per_collision_if_the_way_in_is_free": {"rev-vdW-DF2": [0.0, 0.0, 0.0], "r²SCAN+rVV10": [0.0, 0.0, 0.0], "optB88-vdW": [0.0, 0.0, 0.0], "RPBE": [-7.0, -6.5, -6.1], "range": [7.0, 6.5, 6.1], "range_without_RPBE": [0.0, 0.0, 0.0]}}}, "in_rev-vdW-DF2": {"apart": {"(CH3)2NNH2*": "N to 1 Mo (×2)", "NH2*": "N to 2 Mo"}, "along_the_path": {"before": {"eV_against_the_top_on_the_structures_mesh": -0.23, "parting_N5–N10_Å": 1.49, "bonded": "N to 1 Mo (×2)"}, "top": {"eV_against_the_top_on_the_structures_mesh": 0.0, "parting_N5–N10_Å": 1.78, "bonded": "N to 1 Mo (×2)"}, "after": {"eV_against_the_top_on_the_structures_mesh": -2.17, "parting_N5–N10_Å": 3.97, "bonded": "N to 2 Mo; N to 1 Mo"}}, "at_the_top": {"bonds_to_the_slab_Å": {"N5–Mo(s)": [2.27], "N10–Mo(s)": [2.16]}, "own_bonds_Å": {"C1–N5": 1.47, "N5–C6": 1.47, "N5–N10": 1.78}, "bader_charge_e": -0.24, "bader_charges_e": {"C1": 0.3, "N5": -0.77, "C6": 0.28, "N10": -0.84}, "work_function_eV": {"the_layer_alone": 3.73, "with_it": 3.27}, "wavenumbers_cm-1": "552i 64 104 110 193 209 270 278 320 340 438 469 488 860 862 926 986 1056 1107 1137 1173 1358 1376 1397 1403 1416 1426 1445 2856 2862 2924 2925 2976 2983 3287 3388", "to_the_nearest_spectators_Å": ["H11–H(l) 2.34", "H2–H(l) 2.69", "H4–H(l) 3.00"], "structure_Å": "C1 0.00 0.00 2.98; H2 0.43 -0.86 2.44; H3 0.44 0.07 3.99; H4 -1.08 -0.18 3.07; N5 0.22 1.23 2.22; C6 -0.15 2.40 3.02; H7 0.32 2.36 4.03; H8 0.15 3.32 2.49; H9 -1.24 2.42 3.14; N10 2.00 1.31 2.04; H11 2.24 2.15 2.59; H12 2.30 0.48 2.57; Mo(s) -0.26 1.26 0.00; Mo(s) 2.52 1.21 -0.05; H(l) 2.57 4.47 2.49; H(l) 0.96 -3.49 2.68; H(l) -3.92 0.62 2.48"}}, "notes": ["Some of the clean face's values are from a cell of another width."], "doubts": ["The barrier to getting through the layer from the gas has no estimate here, and may be what limits this step."], "run_times": ["a search for a fragment's layers with the learned potential PET-MAD (172 atoms): 2,164 s on 16 vCPUs (Intel Xeon).", "anneals by molecular dynamics, and relaxations with a learned potential, and not DFT (136 atoms): 90 s on one shared H100.", "relaxations with a learned potential, and not DFT (136 atoms): 2 s on one shared H100.", "rev-vdW-DF2 relaxation of a slab in our DFT code, 4 runs (136 atoms): 226 to 452 s each on 16 vCPUs (AMD EPYC).", "rev-vdW-DF2 single point on a slab in our DFT code, with a search for lower electronic states, 3 runs (136 to 148 atoms): 68 to 2,100 s each on 16 vCPUs (AMD EPYC, Intel Xeon).", "a search for a fragment's poses with the learned potential PET-MAD (112 atoms): 461 s on 16 vCPUs (AMD EPYC).", "a search for a step's saddles with the learned potential PET-MAD, 2 runs (112 to 148 atoms): 1,146 to 2,128 s each on 16 vCPUs (AMD EPYC, Intel Xeon).", "a search for a fragment's poses among spectators with the learned potential PET-MAD (148 atoms): 749 s on 16 vCPUs (Intel Xeon).", "rev-vdW-DF2 search for a saddle and its ends in our DFT code, with the learned potential PET-MAD choosing the steps (148 atoms): 7,944 s on 16 vCPUs (Intel Xeon).", "r²SCAN+rVV10 single point on a slab in our DFT code, with a search for lower electronic states, 2 runs (136 to 148 atoms): 278 to 983 s each on 16 vCPUs (AMD EPYC, Intel Xeon).", "optB88-vdW single point on a slab in our DFT code, with a search for lower electronic states, 2 runs (136 to 148 atoms): 112 to 378 s each on 16 vCPUs (AMD EPYC, Intel Xeon).", "RPBE single point on a slab in our DFT code, with a search for lower electronic states, 2 runs (136 to 148 atoms): 104 to 107 s each on 16 vCPUs (AMD EPYC).", "rev-vdW-DF2 force constants of an adsorbate by finite differences in our DFT code, 2 runs (148 atoms): 2,956 to 3,350 s each on 16 vCPUs (Intel Xeon)."]}